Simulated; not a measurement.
{"formula": "Sc5HfSb6", "space_group": "C2/m", "property": "optical response and colour of a metal", "method": {"name": "r²SCAN+rVV10", "program": "dft", "known_error": "In our tests on 21 metals, its reflectance near 633 nm missed the measured one by 4 percentage points in the median, but by 19 to 28 in copper, TiN and AuAl₂, and in an earlier test by 38 in VN."}, "notes": ["The spectrum is that of independent particles, without local fields or spin–orbit coupling. The free electrons' damping isn't calculated, but taken as 0.1 eV. The transitions between bands are smeared by 0.1 eV, and their lifetimes, which would smooth peaks and dips, are left out.", "A reflectance is a flat surface's at normal incidence, and the colour is that of its mirror reflection in daylight. They and ε are means over polarisations. The film is free-standing and has that mean ε, and the sunlight is AM1.5G. The sphere is far smaller than the wavelength, and a value for a range is a mean over photon energy.", "The lowest plasmon is taken as the first energy at which ε₁ rises through zero with an ε₂ under 2, or under 5 if that zero is sharp. The strongest peak of energy loss can lie far higher. Over 8 eV ε₁ often grazes zero, so the plasmon can be many eV wide, and another zero could have counted. Its energy hasn't been tested against measurement."], "structure": {"cell": {"a": 7.156, "b": 12.382, "c": 7.15, "beta": 109.51}, "sites": [["Sc", "2a", 0, 0, 0], ["Sc", "4g", 0, 0.3323, 0], ["Sc", "4h", 0, 0.1662, 0.5], ["Hf", "2d", 0, 0.5, 0.5], ["Sb", "4i", 0.2521, 0, 0.7497], ["Sb", "8j", 0.2486, 0.3342, 0.7487]], "relaxed_in": "r²SCAN+rVV10", "starting_structure": "a calculated one from the Alexandria database"}, "values": {"unscreened_plasma_energy_of_free_electrons_eV": 3.34, "polarisation_of_plasmon_and_onset": "none, as they are those of the mean ε", "lowest_plasmon_eV": 16.11, "interband_onset_eV": null, "reflectance_percent": {"450 nm": 44, "550 nm": 44, "633 nm": 44, "650 nm": 44}, "permittivity_at_633_nm": {"ε1": 9.5, "ε2": 16}, "interband_ε2": {"0.5 eV": 6.1, "0.75 eV": 11, "1 eV": 11, "1.25 eV": 11, "1.5 eV": 13, "2 eV": 16, "3 eV": 14, "5 eV": 7.7}, "colour_CIELAB": {"L*": 72, "a*": 0, "b*": 0, "C*": 0}, "sunlight_absorbed_by_an_opaque_piece_percent": 56, "daylight_through_a_10_nm_film_percent": 28, "width_of_hyperbolic_range_eV": 0.0, "absorption_of_a_small_sphere_in_water_um2_per_um3": {"400 to 700 nm": 12, "700 to 1350 nm": 5.4}, "mean_interband_ε2_from_800_to_2500_nm": 11}, "ground_state": {"method": "r²SCAN+rVV10", "program": "dft", "energy_above_hull_meV_per_atom": 11, "magnetic_order": "none"}, "notes_on_the_results": {"notes": ["The mean ε₁ first rises through zero at 0.72 eV, but with an ε₂ of 13 that is too damped to count as a plasmon. The lowest zero that is sharp, or has little loss, is the plasmon at 16.11 eV.", "Up to 8 eV, the mean ε₂ of the transitions between bands has local peaks of 16 at 2.0 eV and 7.9 at 6.4 eV. It is already over 1 at 0.3 eV, the lowest energy that is looked at, so no onset is given. A clear window, in which it stays under 1 just above the plasmon, is looked for only where the plasmon lies under 5 eV.", "The absorption of a small sphere of it in water has no strong, clear peak between 0.5 and 5 eV, but rises to 67 μm² per μm³ by 5 eV. The sphere's plasmon needs ε₁ near −3.5 and a small ε₂.", "From 6.22 eV to 6.33 eV, ε₁ is negative for one polarisation and positive for another, and that is the widest of several such stretches. But to count as hyperbolic it has to be larger in size than ε₂ in both, and no such range is 0.05 eV wide. Within that stretch it comes nearest at 6.26 eV, where ε is −0.43 + 8.2i at 16° from c and 0.41 + 7.5i along b."]}, "run_times": {"this_property": ["r²SCAN+rVV10 single point with independent-particle optics (12 atoms, 6×6×6 k-mesh, 201 bands, k·p interpolation between the k-points): 79 s on 16 vCPUs (AMD EPYC)."]}}